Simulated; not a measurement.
{"material": "amorphous SiO₂/largely crystalline HfO₂ with an oxide layer of 75% C and 25% La", "family": "dipole layers between amorphous silica and largely crystalline hafnia", "design": {"dopant": "La", "codopant": "C", "share": 75}, "added_cations_1e14_per_cm2": {"C": 5.44, "La": 1.81}, "method": "Learned potentials made this structure. NEP89 quenched the two films, and PET-MAD relaxed them, and then, with every mass set to 25 u, melted the middle of the stack at 5000 K, held it at 3200 K for 4.5 ps, cooled it to 1400 K in 9 ps and then to 100 K, and relaxed it. r²SCAN at 500 eV (PAW, Γ point, dipole correction) then relaxed it for up to 12 steps, towards 0.12 eV/Å. Atoms tagged 0 stayed where the potentials put them, and those tagged 2 moved as one body. The undoped stacks' and crystalline oxides' values were calculated beforehand in the DFT code, with the same PAW files. A threshold shift is the vacuum step of a blank, which is the same stack with a layer of HfO₂, less this stack's. In trials with C alone, no chain of bonds joined the silica to the hafnia in 12 of 16 cells. The shift of such a cell is that of two separate faces with the oxide between them, and not of a bonded gate stack. About half of the carbon was free CO₂.", "check_against_measurements": "This method missed its check: for six elements, differences between mean shifts were 0.32 V off, where 0.25 was allowed and predicting no change gives 0.44. That supports a large change's direction, and not its size. The other quantities are unchecked.", "limits": "There is no silicon channel, gate metal or fixed charge, and the layer was put at the interface by hand. The potentials have no explicit long-range electrostatics. PET-MAD's energies favour large dipoles more than r²SCAN's do, so it probably exaggerates differences between layers. The slab's free faces can set its gap. The melt's height is fixed by an assumed volume for each oxide, which the added thickness mostly repeats.", "note": "This is one small glass. Its step scatters from glass to glass by 0.6 to 1.2 V, depending on the layer, so only the mean of many is a prediction. A state's shares are as the DFT code divides it among the atoms, and another division would give other shares.", "zero_of_the_shifts": "The blank only adds HfO₂ to HfO₂, which should shift nothing, yet its vacuum step lies 0.26 ± 0.05 V from that of the stack with no layer, for an unknown cause. So the zero of these shifts is unsure by about that much, and those from the blank were mostly more negative than the measured ones.", "r2SCAN": {"vacuum_step_hafnia_less_silica_eV": -1.973, "slab_gap_eV": 4.407, "highest_filled_state_shares": {"Si": 0.03, "O": 0.93, "Hf": 0.0, "C": 0.0, "La": 0.04}, "lowest_empty_state_shares": {"Si": 0.0, "O": 0.4, "Hf": 0.59, "C": 0.0, "La": 0.0}, "threshold_shift_V": 0.347, "largest_force_left_eV_per_angstrom": 0.106, "dopants": {"C": {"effective_coordination_number": 2.44, "oxygen_bond_angstrom": 1.22, "share_of_its_oxygens_on_Si": 0.07, "share_of_its_oxygens_on_Hf": 0.4}, "La": {"effective_coordination_number": 3.97, "oxygen_bond_angstrom": 2.335, "share_of_its_oxygens_on_Si": 0.33, "share_of_its_oxygens_on_Hf": 0.44}}, "Si_O_Si_bridges": 46, "oxygens_on_one_Si": 4, "O_O_bonds": 0}, "structure_from_the_learned_potentials": {"cell_angstrom": [10.5, 10.5, 30.0], "elements": "Si Si O O Si O O Si O Si Si Si O O O O Si Si O O O O Si O O O O O Si O Si O O O O O Si O Si O Si O O O O O O O O O Si O Si Si Si Si O Si O O O O O Si Si O O O O O O Si O O O O O O Hf O O O O O Hf O O Hf O Hf O O Hf O O O Hf Hf O Hf Hf O O Hf O O O O Hf Hf O Hf Hf Hf O O O O Hf O O O O O O O Hf O Hf Hf O O Hf O O O O Hf Hf Hf O Hf O O O O O O O C C O O O C O O C O La C O O O O La C", "tags": "10011110111001011101001010100101101010011100011111101000111000010011101011221221211222222111112112122221121222212121111222111111212221212121112211111111111111111111111", "positions_angstrom": [[4.951, 3.715, 14.098], [10.06, 7.42, 6.26], [2.42, 7.739, 7.398], [3.732, 8.153, 9.733], [8.47, 2.268, 11.304], [0.63, 3.47, 9.403], [6.282, 5.458, 10.313], [6.4, 3.985, 6.806], [5.736, 10.389, 10.62], [2.476, 1.465, 11.966], [6.963, 1.374, 13.88], [7.18, 6.887, 5.954], [9.618, 8.591, 7.312], [4.083, 1.182, 12.154], [2.889, 2.609, 8.322], [0.617, 9.371, 9.682], [0.622, 3.433, 11.028], [7.564, 4.778, 9.566], [6.654, 5.325, 5.864], [0.041, 4.877, 11.487], [2.307, 5.9, 5.603], [6.117, 7.909, 5.223], [4.925, 5.065, 11.142], [0.992, 3.598, 6.797], [4.126, 4.213, 10.0], [8.722, 7.001, 5.394], [0.846, 6.716, 9.729], [6.251, 1.048, 8.37], [8.091, 9.01, 7.677], [5.181, 4.286, 12.571], [3.432, 8.661, 8.249], [2.076, 0.725, 10.576], [1.802, 1.004, 13.336], [0.709, 1.144, 8.244], [7.948, 3.556, 10.52], [4.889, 4.062, 7.376], [10.062, 6.121, 10.567], [2.571, 5.163, 8.077], [4.986, 8.916, 5.848], [2.021, 8.156, 11.667], [1.543, 0.107, 9.191], [9.917, 7.549, 11.424], [0.806, 8.001, 5.356], [0.138, 6.085, 7.021], [6.625, 2.439, 6.225], [6.237, 0.048, 13.24], [8.101, 1.026, 10.373], [5.153, 4.243, 17.33], [10.064, 2.308, 11.514], [8.785, 5.83, 9.644], [3.589, 7.897, 11.319], [2.778, 10.134, 8.241], [0.769, 8.088, 10.638], [1.266, 2.675, 8.131], [3.678, 4.028, 8.443], [6.469, 0.862, 6.746], [4.116, 6.401, 11.59], [5.095, 10.41, 12.092], [5.73, 2.316, 14.331], [7.447, 4.266, 8.006], [7.717, 10.283, 6.689], [4.834, 8.659, 7.454], [3.55, 8.438, 5.162], [6.927, 0.244, 9.625], [1.484, 5.181, 6.851], [7.299, 7.582, 7.439], [2.052, 3.037, 11.68], [7.704, 9.406, 9.167], [7.757, 2.162, 12.724], [5.354, 0.035, 5.821], [4.388, 8.958, 12.248], [2.321, 7.546, 5.784], [2.376, 9.616, 19.221], [4.919, 1.922, 18.789], [3.64, 4.35, 24.787], [6.085, 7.844, 24.835], [10.336, 2.832, 19.013], [6.405, 6.092, 23.023], [7.522, 0.844, 23.303], [7.59, 2.515, 19.186], [3.684, 6.089, 22.827], [1.777, 4.486, 16.899], [2.545, 7.826, 21.128], [8.939, 9.592, 22.826], [7.523, 4.343, 23.309], [8.893, 7.844, 24.784], [3.639, 0.845, 24.778], [2.274, 7.841, 23.305], [6.08, 0.84, 24.828], [1.183, 4.351, 19.569], [5.054, 0.877, 21.056], [10.322, 4.332, 21.062], [9.166, 9.607, 20.722], [5.845, 4.679, 15.206], [8.887, 0.846, 24.779], [5.252, 9.538, 19.251], [1.296, 7.741, 19.446], [10.187, 6.092, 24.412], [10.28, 0.824, 20.581], [2.274, 4.343, 23.309], [4.938, 9.59, 24.406], [6.404, 2.594, 23.021], [1.159, 9.593, 23.025], [6.592, 4.576, 19.092], [2.404, 2.634, 19.208], [6.084, 4.339, 24.838], [0.057, 6.028, 19.185], [8.932, 2.597, 22.827], [4.936, 6.09, 24.414], [2.27, 0.844, 23.307], [3.683, 2.6, 22.828], [9.164, 6.088, 20.694], [7.525, 7.842, 23.308], [3.809, 2.528, 20.695], [1.155, 6.091, 23.018], [7.768, 9.616, 19.255], [5.341, 6.267, 19.113], [7.795, 7.857, 21.192], [9.081, 2.66, 20.646], [8.891, 4.35, 24.784], [3.687, 9.59, 22.822], [1.154, 2.592, 23.017], [2.517, 0.849, 21.126], [5.042, 7.81, 21.075], [2.562, 4.324, 21.168], [7.805, 6.235, 19.179], [1.26, 0.933, 19.157], [6.283, 0.91, 17.428], [10.186, 9.591, 24.414], [3.962, 6.04, 20.659], [0.835, 7.84, 24.834], [0.83, 0.844, 24.836], [4.936, 2.592, 24.414], [5.047, 4.163, 20.441], [0.834, 4.34, 24.835], [7.777, 4.389, 21.005], [3.643, 7.843, 24.777], [3.808, 9.593, 20.715], [10.185, 2.593, 24.412], [6.448, 7.889, 19.649], [0.508, 6.885, 14.405], [6.479, 0.718, 19.648], [6.41, 9.591, 23.015], [8.933, 6.094, 22.826], [10.365, 9.503, 18.823], [7.983, 1.094, 15.079], [0.237, 9.182, 14.244], [3.445, 3.535, 14.57], [2.541, 6.07, 19.222], [2.415, 5.371, 16.47], [4.356, 8.931, 15.872], [3.422, 9.479, 15.447], [4.203, 1.37, 16.746], [0.802, 1.089, 17.196], [10.284, 8.972, 17.566], [10.323, 7.909, 20.851], [7.276, 4.44, 16.947], [0.367, 8.033, 14.319], [9.418, 9.397, 16.789], [8.86, 1.237, 17.027], [5.105, 1.42, 17.582], [7.836, 0.844, 21.203], [3.017, 6.264, 16.076], [0.653, 8.072, 17.364], [5.277, 8.379, 16.295], [2.322, 1.678, 15.365], [6.077, 4.432, 16.481]]}, "structure_after_r2SCAN": {"cell_angstrom": [10.5, 10.5, 30.0], "elements": "Si Si O O Si O O Si O Si Si Si O O O O Si Si O O O O Si O O O O O Si O Si O O O O O Si O Si O Si O O O O O O O O O Si O Si Si Si Si O Si O O O O O Si Si O O O O O O Si O O O O O O Hf O O O O O Hf O O Hf O Hf O O Hf O O O Hf Hf O Hf Hf O O Hf O O O O Hf Hf O Hf Hf Hf O O O O Hf O O O O O O O Hf O Hf Hf O O Hf O O O O Hf Hf Hf O Hf O O O O O O O C C O O O C O O C O La C O O O O La C", "tags": "10011110111001011101001010100101101010011100011111101000111000010011101011221221211222222111112112122221121222212121111222111111212221212121112211111111111111111111111", "positions_angstrom": [[4.809, 3.79, 14.003], [10.06, 7.42, 6.26], [2.42, 7.739, 7.398], [3.738, 8.183, 9.736], [8.439, 2.311, 11.254], [0.601, 3.458, 9.398], [6.278, 5.492, 10.273], [6.4, 3.985, 6.806], [5.776, 10.461, 10.66], [2.443, 1.492, 11.916], [6.859, 1.512, 13.817], [7.18, 6.887, 5.954], [9.618, 8.591, 7.312], [4.044, 1.232, 12.146], [2.889, 2.609, 8.322], [0.613, 9.392, 9.7], [0.58, 3.455, 11.02], [7.571, 4.83, 9.534], [6.654, 5.325, 5.864], [0.019, 4.911, 11.456], [2.307, 5.9, 5.603], [6.117, 7.909, 5.223], [4.917, 5.111, 11.095], [0.992, 3.598, 6.797], [4.113, 4.241, 9.986], [8.722, 7.001, 5.394], [0.851, 6.744, 9.717], [6.251, 1.048, 8.37], [8.091, 9.01, 7.677], [5.134, 4.297, 12.487], [3.432, 8.661, 8.249], [2.095, 0.759, 10.525], [1.699, 0.98, 13.227], [0.709, 1.144, 8.244], [8.005, 3.616, 10.463], [4.889, 4.062, 7.376], [10.053, 6.155, 10.534], [2.571, 5.163, 8.077], [4.986, 8.916, 5.848], [2.019, 8.156, 11.671], [1.542, 0.108, 9.174], [9.911, 7.564, 11.411], [0.806, 8.001, 5.356], [0.138, 6.085, 7.021], [6.625, 2.439, 6.225], [6.146, 0.136, 13.298], [8.151, 1.065, 10.299], [4.924, 4.227, 17.143], [10.018, 2.361, 11.577], [8.78, 5.896, 9.599], [3.588, 7.937, 11.32], [2.778, 10.134, 8.241], [0.768, 8.105, 10.644], [1.266, 2.675, 8.131], [3.678, 4.028, 8.443], [6.469, 0.862, 6.746], [4.135, 6.448, 11.579], [5.068, 10.47, 12.1], [5.666, 2.46, 14.347], [7.447, 4.266, 8.006], [7.717, 10.283, 6.689], [4.834, 8.659, 7.454], [3.55, 8.438, 5.162], [6.945, 0.261, 9.624], [1.484, 5.181, 6.851], [7.299, 7.582, 7.439], [2.017, 3.065, 11.656], [7.693, 9.404, 9.168], [7.555, 2.252, 12.573], [5.354, 0.035, 5.821], [4.37, 9.014, 12.24], [2.321, 7.546, 5.784], [2.09, 9.684, 18.991], [4.56, 1.952, 18.544], [3.334, 4.443, 24.54], [5.78, 7.937, 24.588], [9.992, 2.936, 18.772], [6.1, 6.185, 22.775], [7.216, 0.937, 23.055], [7.264, 2.617, 18.972], [3.379, 6.182, 22.579], [1.484, 4.5, 16.707], [2.247, 7.904, 20.882], [8.633, 9.685, 22.578], [7.217, 4.436, 23.061], [8.587, 7.938, 24.536], [3.333, 0.938, 24.53], [1.968, 7.934, 23.057], [5.775, 0.933, 24.58], [0.863, 4.429, 19.324], [4.744, 0.971, 20.832], [10.015, 4.422, 20.826], [8.853, 9.695, 20.469], [5.596, 4.868, 15.069], [8.581, 0.939, 24.532], [4.946, 9.63, 19.023], [0.994, 7.815, 19.203], [9.881, 6.185, 24.164], [9.964, 0.916, 20.337], [1.968, 4.436, 23.062], [4.633, 9.683, 24.159], [6.098, 2.687, 22.773], [0.853, 9.686, 22.777], [6.311, 4.67, 18.896], [2.075, 2.717, 18.992], [5.779, 4.432, 24.591], [-0.248, 6.12, 18.951], [8.627, 2.69, 22.579], [4.63, 6.184, 24.167], [1.965, 0.937, 23.06], [3.378, 2.693, 22.581], [8.873, 6.195, 20.46], [7.22, 7.935, 23.061], [3.502, 2.62, 20.446], [0.849, 6.185, 22.77], [7.467, 9.73, 18.998], [5.038, 6.347, 18.873], [7.49, 7.975, 20.946], [8.772, 2.754, 20.412], [8.585, 4.443, 24.537], [3.381, 9.683, 22.575], [0.848, 2.686, 22.77], [2.209, 0.928, 20.883], [4.744, 7.894, 20.826], [2.251, 4.423, 20.921], [7.511, 6.343, 18.975], [0.984, 0.978, 18.96], [5.995, 0.994, 17.21], [9.88, 9.685, 24.166], [3.652, 6.122, 20.404], [0.53, 7.933, 24.587], [0.524, 0.937, 24.589], [4.63, 2.686, 24.166], [4.732, 4.244, 20.208], [0.528, 4.433, 24.587], [7.472, 4.486, 20.781], [3.337, 7.936, 24.529], [3.514, 9.675, 20.475], [9.879, 2.686, 24.164], [6.14, 7.977, 19.396], [0.205, 6.59, 14.342], [6.158, 0.812, 19.418], [6.104, 9.684, 22.767], [8.627, 6.187, 22.579], [10.059, 9.593, 18.568], [7.977, 1.303, 14.938], [0.11, 8.891, 14.039], [3.29, 3.584, 14.415], [2.239, 6.153, 18.967], [2.154, 5.377, 16.294], [3.981, 8.982, 15.66], [3.018, 9.467, 15.221], [3.897, 1.305, 16.508], [0.535, 1.161, 17.021], [10.009, 9.036, 17.308], [10.027, 8.008, 20.612], [7.018, 4.705, 16.803], [0.152, 7.742, 14.185], [9.152, 9.433, 16.519], [8.623, 1.3, 16.956], [4.79, 1.44, 17.343], [7.524, 0.934, 20.961], [2.784, 6.252, 15.904], [0.4, 8.148, 17.134], [4.932, 8.486, 16.099], [2.008, 1.838, 15.206], [5.834, 4.581, 16.325]]}, "run_times": ["melt and quench of 2 cells with the learned potential PET-MAD, 64 runs (167 atoms): 2,798 to 6,594 s each on 4 vCPUs (AMD EPYC, Intel Xeon).", "r²SCAN relaxation, 121 runs (167 atoms): 194 to 1,022 s each on 16 vCPUs (AMD EPYC, Intel Xeon).", "HSE06 single point, 4 runs (167 atoms): 457 to 934 s each on 16 vCPUs (AMD EPYC, Intel Xeon)."]}